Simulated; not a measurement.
{"formula": "Sc2InC", "space_group": "R-3m", "property": "plasma frequency and Fermi velocity", "method": {"name": "r²SCAN", "program": "The DFT code and BoltzTraP2 26.3.1", "known_error": "In our tests on 28 metals, its plasma frequencies missed the measured ones by 13% in the median and were mostly too high, most of all in the magnets Fe and FeSn, at 1.7 and 2.6 times the measured."}, "notes": ["BoltzTraP2 interpolated the bands from 713 irreducible k-points. The sums over the Fermi surface are at 300 K, without spin–orbit coupling. The plasma frequency is Drude's, unscreened. All electrons are taken to have one mean free path λ, which isn't calculated. Correlations that make electrons heavier are left out."], "structure": {"cell": {"a": 3.344, "c": 22.954}, "sites": [["Sc", "6c", 0, 0, 0.22], ["In", "3a", 0, 0, 0], ["C", "3b", 0, 0, 0.5]], "relaxed_in": "r²SCAN", "starting_structure": "a calculated one from the Alexandria database"}, "values": {"plasma_frequency_eV": 3.74, "rms_fermi_velocity_1e5_m_per_s": 6.28, "resistivity_times_mean_free_path_1e-16_ohm_m2": 25.8, "lowest_plasma_frequency_eV": 1.12, "highest_plasma_frequency_eV": 4.51, "resistivity_times_mean_free_path_along_best_axis_1e-16_ohm_m2": 18.0, "resistivity_times_mean_free_path_along_worst_axis_1e-16_ohm_m2": 190}, "ground_state": {"method": "r²SCAN", "program": "dft", "energy_above_hull_meV_per_atom": 6, "magnetic_order": "none"}, "notes_on_the_results": {"notes": ["The plasma frequency is 4.51 eV in the ab plane and 1.12 along c, with a root mean square of 3.74. On their own k-mesh, these sums have 0.25 states per eV and atom at the Fermi level.", "The resistivity times λ is 18.0 × 10⁻¹⁶ Ω m² in the ab plane and 190 along c, with a harmonic mean of 25.8."]}, "run_times": {"this_property": ["r²SCAN single point with band energies, 5 runs (4 atoms, 722 k-points): from 10 s (bands at 104 k-points) to 16 s (bands at 713 k-points) on 4 vCPUs (AMD EPYC), summing to 71 s.", "BoltzTraP2, band interpolation and Boltzmann transport, 3 runs (4 atoms, 3 bands): from 4 s (104 irreducible k-points) to 7 s (713 irreducible k-points) on 4 vCPUs (AMD EPYC), summing to 16 s.", "Together these used 5.8 vCPU-minutes."]}}